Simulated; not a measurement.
{"formula": "Y3Ru2Sn", "space_group": "P4/mmm", "property": "Bader charges", "method": {"name": "r²SCAN, with Bader's analysis of the density", "program": "our DFT code", "known_error": "In our tests on over 100 crystals, our DFT code's and VASP's mean charges of an element differed by 0.01 e in the median, and by about 0.3 e at most, in perchlorates, where our DFT code's match a calculation with all the electrons."}, "notes": ["Sites are numbered by element in the order of the structure's list, and are given only where an element's atoms differ by 0.05 e or more.", "A Bader charge is not an oxidation state: in a salt it's usually smaller, and in an alloy it also counts how the atoms share the space.", "Our own script averages the atoms' charges, and gives any maximum of the density on a bond between two like atoms of a non-metal or metalloid to those atoms.", "Electrons between the atoms, as in an electride, count as an atom's unless the density has a maximum there.", "The values leave out spin–orbit coupling."], "values": {"mean_charges_e": {"Y": 1.51, "Ru": -1.69, "Sn": -1.17}, "charges_of_unlike_sites_e": {"Y1": 1.55, "Y2": 1.5}, "mean_basin_volumes_Å3": {"Y": 15.3, "Ru": 26.6, "Sn": 32.1}}, "structure": {"cell": {"a": 3.496, "c": 10.729}, "sites": [["Y", "1a", 0, 0, 0], ["Y", "2g", 0, 0, 0.3043], ["Ru", "2h", 0.5, 0.5, 0.1587], ["Sn", "1d", 0.5, 0.5, 0.5]], "relaxed_in": "r²SCAN", "starting_structure": "a calculated one from the Alexandria database"}, "ground_state": {"method": "r²SCAN", "program": "our DFT code", "energy_above_hull_meV_per_atom": 87, "magnetic_order": "none"}, "run_times": {"this_property": ["Our DFT code, r²SCAN single point with Bader charges (6 atoms, 726 k-points): 20 s on 4 vCPUs (AMD EPYC)."]}}